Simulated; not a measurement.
{"formula": "C12H8Cl2CoN4", "space_group": "Fdd2", "property": "electric field gradients and quadrupole couplings", "method": {"name": "r²SCAN+rVV10", "program": "dft", "known_error": "In our tests on 74 crystals, none a known magnet or with a U, 83 quadrupole couplings lay typically 10% from the measured ones, but small ones can be far off, and in four salts with nearly degenerate d orbitals Fe's Mössbauer splittings were mostly 1.6 to 3 times too large."}, "notes": ["The gradients are for atoms at rest. Vzz is the tensor's principal value of largest size. A coupling is the size of eQVzz/h, for the isotope's tabulated quadrupole moment Q (Stone, IAEA, INDC(NDS)-0833, 2021). A site's number counts its element's sites in the structure's order.", "The gradients are those of the magnetic state, whose order, uneven filling of the orbitals or slight distortion can give a site a gradient or an asymmetry that the structure's symmetry forbids. Where it makes a site's atoms differ, the largest is given. An NQR line leaves out the hyperfine field of that order, which would split it.", "Our tests had no ²H, and no ¹⁴N in a molecule. Where water or a CH₃, NH₃ or NH₄ group turns, a measured coupling is an average, and can be far smaller.", "The remaining notes are on the crystal's structure and ground state.", "Without a U, the gap in r²SCAN+rVV10 of a compound with moments on an open d shell can be several times too narrow.", "r²SCAN+rVV10 can choose the wrong magnetic order, or give one to a crystal that really has none."], "caution": "Some of these results are doubtful; see the notes after them.", "values": {"sites": {"Co": {"Vzz_1e21_V_per_m2": 11.4, "asymmetry": 0.88, "isotope": "59Co", "quadrupole_coupling_size_MHz": 115, "highest_NQR_line_MHz": 22.6}, "C1": {"Vzz_1e21_V_per_m2": 3.1, "asymmetry": 0.67}, "C2": {"Vzz_1e21_V_per_m2": -1.96, "asymmetry": 0.17}, "C3": {"Vzz_1e21_V_per_m2": -3.51, "asymmetry": 0.05}, "C4": {"Vzz_1e21_V_per_m2": 4.26, "asymmetry": 0.3}, "C5": {"Vzz_1e21_V_per_m2": 3.66, "asymmetry": 0.82}, "C6": {"Vzz_1e21_V_per_m2": 2.97, "asymmetry": 0.02}, "N1": {"Vzz_1e21_V_per_m2": -6.99, "asymmetry": 0.2, "isotope": "14N", "quadrupole_coupling_size_MHz": 3.46, "highest_NQR_line_MHz": 2.77}, "N2": {"Vzz_1e21_V_per_m2": -8.21, "asymmetry": 0.11, "isotope": "14N", "quadrupole_coupling_size_MHz": 4.06, "highest_NQR_line_MHz": 3.15}, "H1": {"Vzz_1e21_V_per_m2": 2.78, "asymmetry": 0.08, "isotope": "2H", "quadrupole_coupling_size_MHz": 0.192, "highest_NQR_line_MHz": 0.148}, "H2": {"Vzz_1e21_V_per_m2": 2.74, "asymmetry": 0.04, "isotope": "2H", "quadrupole_coupling_size_MHz": 0.189, "highest_NQR_line_MHz": 0.144}, "H3": {"Vzz_1e21_V_per_m2": 2.7, "asymmetry": 0.08, "isotope": "2H", "quadrupole_coupling_size_MHz": 0.187, "highest_NQR_line_MHz": 0.143}, "H4": {"Vzz_1e21_V_per_m2": 2.88, "asymmetry": 0.04, "isotope": "2H", "quadrupole_coupling_size_MHz": 0.199, "highest_NQR_line_MHz": 0.151}, "Cl": {"Vzz_1e21_V_per_m2": -7.16, "asymmetry": 0.34, "Vzz_axis": "at 88° to its shortest bond (to Co)", "isotope": "35Cl", "quadrupole_coupling_size_MHz": 14.1, "highest_NQR_line_MHz": 7.21}}}, "structure": {"cell": {"a": 25.915, "b": 26.931, "c": 3.555}, "sites": [["Co", "8a", 0, 0, 0], ["C", "16b", 0.0022, 0.1111, 0.0371], ["C", "16b", 0.0149, 0.3409, 0.6165], ["C", "16b", 0.0226, 0.1974, 0.1484], ["C", "16b", 0.0676, 0.3323, 0.6734], ["C", "16b", 0.0806, 0.4194, 0.5667], ["C", "16b", 0.1004, 0.3727, 0.6439], ["N", "16b", 0.0299, 0.4274, 0.518], ["N", "16b", 0.0545, 0.2272, 0.1787], ["H", "16b", 0.0427, 0.1031, 0.9917], ["H", "16b", 0.0818, 0.2955, 0.7385], ["H", "16b", 0.1053, 0.4517, 0.5454], ["H", "16b", 0.1085, 0.1177, 0.4353], ["Cl", "16b", 0.0599, 0.0244, 0.5095]], "relaxed_in": "r²SCAN+rVV10", "starting_structure": "a measured one from the Crystallography Open Database"}, "ground_state": {"method": "r²SCAN+rVV10", "program": "dft", "energy_above_hull_meV_per_atom": 281, "magnetic_order": "ferromagnetic", "kind_of_order_is_decided_in_this_method": false}, "notes_on_the_results": {"notes": ["By Löwdin's projections, Cl's p orbital along the axis of Vzz holds 1.94 electrons, and the two across it 1.85 each on average. These counts move charge from anions to cations, so they compare only between sites with like neighbours, and to about 0.03 electron. In our tests an imbalance of under 0.2 electron followed the gradient poorly.", "Where the asymmetry is near 1, Vzz's sign and axis say little.", "The remaining notes are on the crystal's structure and ground state.", "The crystal's relaxation began in space group Cc with 54 atoms in the primitive cell, and ended within 0.03 Å of the higher symmetry of space group Fdd2.", "The magnetic order is undecided, since the lowest states are too close to rank with confidence."]}, "run_times": {"this_property": ["r²SCAN+rVV10 single point with electric field gradients (54 atoms, 120 k-points, spin-polarised): 3.0 min on 16 vCPUs (AMD EPYC).", "r²SCAN+rVV10 single point (54 atoms, 120 k-points, spin-polarised): 3.9 min on 16 vCPUs (AMD EPYC).", "Together these used 1.8 vCPU-hours."]}}